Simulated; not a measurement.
{"formula": "Cu6Hg3As4S12", "space_group": "R3", "property": "point defect", "of": {"defect": "Hg vacancy"}, "method": {"name": "r²SCAN supercell at one k-point, searched from several starting structures in PBEsol, corrected for its size, and set against HSE06's band edges", "program": "VASP 6.6.1, with our DFT code for the band edges and the permittivity, and pydefect 0.10.1 for the correction"}, "notes": ["Charges from +2 to −2 were calculated, in a supercell of 50 atoms whose images lie 10.1 Å apart. There, at one mean-value k-point, away from Γ, VASP relaxed 27 defect structures with PBEsol, and then, with r²SCAN, the best at each charge that the defect held. A relaxation stops, often at its first step in the second functional, once it is predicted to gain under 4 meV more in the first or 8 meV in the second, and that gain is counted. One that runs out of steps may have up to 50 meV left. The size correction (after Kumagai and Oba) uses a static permittivity of 15.3 to 15.5 by axis, from our DFT code's perturbation theory with r²SCAN. That functional gives this crystal a direct gap of only 0.53 eV, so the permittivity is a rough one, from a coarse k-mesh that avoids the points of high symmetry.", "At a charge of 0 or above, the vacancy's holes can bond the anions around it in many ways. So further starting structures brought those anions together, or moved one towards the empty site. The most promising new structures, if any, were also relaxed in r²SCAN, and count where it finds them clearly lower. A still lower one isn't ruled out.", "Only the nearest neighbours are listed, so longer bonds may be left out.", "The remaining notes are on the crystal's structure and ground state.", "r²SCAN puts Cu's and Ag's filled d levels too high, so such a compound's gap is typically 0.6 to 1.1 eV too narrow, and can close."], "caution": "Some of these results are doubtful; see the notes after them.", "structure": {"cell": {"a": 13.78, "c": 9.332}, "sites": [["Cu", "9b", 0.0347, 0.5964, 0], ["Cu", "9b", 0.0515, 0.1551, 0.6728], ["Hg", "9b", 0.109, 0.3638, 0.9971], ["As", "3a", 0, 0, 0.3093], ["As", "9b", 0.1698, 0.1164, 0.9906], ["S", "9b", 0.0386, 0.6099, 0.754], ["S", "9b", 0.0588, 0.1665, 0.4266], ["S", "9b", 0.11, 0.3448, 0.7197], ["S", "9b", 0.1933, 0.1295, 0.7486]], "relaxed_in": "r²SCAN", "starting_structure": "a measured one from the Crystallography Open Database"}, "values": {"host_band_gap_eV": 1.25, "stable_charges": [0, -1, -2], "transition_levels": [{"charges": "0/-1", "above_valence_band_eV": 0.04, "below_conduction_band_eV": 1.21, "kind": "shallow acceptor"}, {"charges": "-1/-2", "above_valence_band_eV": 0.16, "below_conduction_band_eV": 1.09, "kind": "shallow acceptor"}], "formation_energy_with_fermi_level_at_valence_band_top_eV": {"0": 1.16, "-1": 1.2, "-2": 1.36}, "formation_energy_with_fermi_level_in_mid_gap_eV": 0.11, "growth_for_these_energies": {"favours_the_defect": "most", "chemical_potentials_from_elements_at_0_K_eV": {"Hg": -0.14}, "in_equilibrium_with": ["the phases into which the crystal would decompose, in its place", "elemental As", "solid As₄S₄ from the Materials Project", "solid HgS from the Materials Project"]}}, "ground_state": {"method": "r²SCAN", "program": "our DFT code", "energy_above_hull_meV_per_atom": 29, "magnetic_order": "none"}, "notes_on_the_results": {"notes": ["Aligned by the mean electrostatic potential, HSE06's valence-band top lies 0.53 eV below r²SCAN's, and its conduction-band bottom 0.17 eV above r²SCAN's, whose gap is 0.54 eV with the supercell's settings. These values leave out spin–orbit coupling, which hardly changes the ground state's gap. Unless it is said below, a deep level stays put while those edges move, so its depth changes by that edge's shift.", "The level (0/−1) is shallow: no deeper state of its hole was found by a search that began in PBEsol, and a hydrogen-like model with a calculated band mass of 0.71 free-electron masses binds it by roughly 0.041 eV. The level (−1/−2) is shallow: no deeper state of its hole was found by a search that began in PBEsol, and a hydrogen-like model with a calculated band mass of 0.71 free-electron masses binds it by roughly 0.16 eV.", "At a charge of −2, its 4 nearest S (at first 2.54 to 2.60 Å away) move about 0.15 Å inwards.", "At a charge of 0 it or the atoms near it can rearrange, but the best such structure that was found misses being stable by 0.31 eV where it comes nearest: one S atom nearby moves 1.5 Å towards the site, and then has 1 S at 2.07 Å, while one other S atom moves 0.7 Å towards the site.", "These energies put the crystal 29 meV per atom above its competing phases of other formulas, which is within the functional's error, so it is taken as level with them, which narrows the chemical potentials' range or fixes them.", "With the Fermi level at the valence-band top, the formation energy is 2.98 eV at a charge of +2. By these runs that charge is never stable, and in a larger cell the defect may not keep it.", "With the Fermi level less than 0.57 eV below the conduction-band bottom its energy is below zero, so it would form until it had pushed the Fermi level back."], "on_the_method": {"known_error": "This sort of defect wasn't checked systematically, but donors' levels deeper than 0.1 eV were 0.4 eV from measured ones on average, and anion vacancies' 0.6 eV; formation energies were 0.5 eV off for Schottky and Frenkel pairs, nearly all in halides, and a like calculation of neutral oxygen vacancies was 0.8 eV off."}}, "run_times": {"this_property": ["Our DFT code, HSE06 single point with band energies (25 atoms, 28 k-points, bands at 2 k-points): 4.8 min on 16 vCPUs (AMD EPYC).", "Our DFT code, r²SCAN single point with band energies (25 atoms, 54 k-points, bands at 4 k-points): 15 s on 16 vCPUs (AMD EPYC).", "Our DFT code, r²SCAN DFPT permittivity and Born charges with their ground state (25 atoms, 3×3×3 k-mesh): 11 min on 16 vCPUs (AMD EPYC).", "Our DFT code, r²SCAN DFPT Γ-point phonons with their ground state (25 atoms, 3×3×3 k-mesh): 2.9 min on 16 vCPUs (AMD EPYC).", "pydefect, finite-size charge corrections, 17 runs: 2 to 3 s each on 4 vCPUs (AMD EPYC), summing to 45 s.", "Its runs, timed or not, include those on the perfect crystal, and any on an element, but not those behind its hull of competing phases."]}}